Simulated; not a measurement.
{"film": "amorphous MgSiO₃", "gas": "HCl", "bond": "Si–O", "reaction": "Si–O + HCl → Si–Cl + H–O", "method": "Plane-wave PAW DFT in VASP 6.6.1, at Γ, in fixed periodic cells with one molecule and no spin. The learned potential PET-MAD, with D3(BJ), proposed paths from each bond's roomiest sides, chose the bonds that DFT repeats, and chose the optimiser's steps. r²SCAN+rVV10 converged every minimum and saddle on its own forces at 400 eV, and relaxed down both sides of each saddle. Vibrations, and the energies that an outcome or a doubt quotes, are also at those settings. The other energies are single points at those structures, at 600 eV and with harder PAW datasets for most non-metals, in r²SCAN+rVV10, r²SCAN, rev-vdW-DF2 and PBE0-D3(BJ), of which the last three may prefer other structures. The top and the products were also tried as a triplet and with opposed spins, in r²SCAN+rVV10.", "cells": "The film is modelled by 5 periodic cells, with no surface, which were chosen from 8 for a low energy and a wide gap. They were quenched from the melt, with springs to keep hot anions from pairing: 5 by the learned potential NEP89, under 1 GPa, at a median of about 9 K/ps. The learned potential PET-MAD-S 1.6 then annealed each briefly and kept whichever of 210 or more local disturbances lowered it, and r²SCAN+rVV10 relaxed it to zero stress. This record uses 3 of them, with their atoms relaxed again in VASP.", "atoms_in_a_cell": {"Mg": 22, "O": 66, "Si": 22}, "check_against_measurements": "These reactions missed our check against the literature, which is thin, and covers only H₂O and H₂ at Si–O, Ge–O, Si–Si and Si–N. With zero-point energies, r²SCAN+rVV10's lowest energies of reaction were 0.5 to 1.6 eV under four measured enthalpies, in silica, a sodium silicate and amorphous silicon, with one sign right. That mean error of 1.1 eV, or 530% of their size, misses both our first mark of 35% and the looser 0.3 eV that replaced it. Looking afterwards, we found each measured value between our lowest and typical ones, so these quickly made cells' most strained bonds are probably weaker than those that such measurements see. Only two of three measured orders were right, as H₂ came out harder to free from silicon than from its nitride. Two barriers met their mark of 25% on average, which says little: H₂'s release from silicon was 36% too high, and SiO₂'s typical barrier for H₂O matched a value that a model only extrapolates from the growth of cracks.", "known_errors": "In 14 such reactions of small molecules, all four functionals put the top too low against CCSD(T), by 0.16 to 0.23 eV on average (12 to 18%). So their agreement doesn't bound the error, and a rate may be 10³ to 10⁴ times too high at 25 °C, though tunnelling would raise the true one. Their energies of reaction were 0.03 to 0.05 eV off (4 to 8%). At 26 bonds in films, none of them a sulphide or selenide, our second DFT code agreed in r²SCAN+rVV10 to about 0.01 eV (1 to 2%). So did a 2×2×2 mesh, but for In₂O₃ and silicon's Si–Si, where it was 0.05 to 0.08 eV higher (3 to 13%). The search can miss the molecule's lowest pose near a bond, which leaves a barrier too low. The rest is by the learned potential. In a cell twice as wide, tops moved by 0.05 eV on average (3%) and products by 0.08 eV (13%), mostly down. The choice of random bonds leaves a typical value unsure by about 0.2 eV (11% of a top, and 27% of an energy of reaction), and a lowest value depends on these cells' few most strained bonds. The search is less sure in a film with a metal. In three of six such cases, twice the effort found a top or products 0.3 to 0.4 eV lower (about half the lowest values' mean size). It moved medians by up to 0.4 eV (45% of their mean size) for H₂O, and by up to 1.9 eV (160%) for HBr in Al₂O₃, so a large molecule's typical values in a dense film mean little.", "definitions": "The molecule H–Y splits across one of the film's bonds M–X, to give M–Y and X–H. Here M is Si, X is O, and Y is the molecule's Cl. In a silicate X may have no second Si, so that the reaction there cuts no bridge between two Si. Energies over the free gas include the strain of making room in a cell of fixed volume, which a surface would spare, and which can outweigh the bonds' own energies in a dense film or for a large molecule. The molecule reacts alone, inside the film. A second molecule, a surface, a charge or a radical can lower the barrier greatly. Other reactions, as where H goes to an atom that isn't bonded to M, weren't searched, and may be easier or end lower. These products too may lie lower once they have moved further apart. The top is the path's highest saddle, and the barrier counts from the lowest minimum found before it, which is usually the intact molecule near the bond or bound to M. Its way through the film to that minimum isn't included, and may be the slower step. The potential also proposed other forms of the molecule and of the products near the path's two ends, and the ways between those and the path weren't followed. The energy of reaction is that of the products' lowest form found. Where the film relaxed lower once the gas was taken away, energies count from that. Rates are for one bond, by harmonic transition-state theory, with no tunnelling or back reaction. Only the molecule, M, X and X's own H vibrate, none more softly than 60 cm⁻¹. A prefactor goes with the barrier as given, and so holds the zero-point term. The rate at 1 bar is the rate once there times the chance that a molecule is there, in equilibrium with an ideal gas, and free energies have each gas at 1 bar. The film needn't last at these temperatures.", "search": "The cells have 264 such bonds. The potential searched 24 at random, and 24 more whose tops or products were their cell's lowest in a quicker look at the rest. At the random ones it found products that didn't last at 9, the molecule falling apart once it was put there at 5, no path at 5, the molecule splitting at another bond first at 3 and a saddle at 2. Those counts aren't DFT's.", "summary_eV": {"the lowest top over the free gas": {"note": "Of the 7 bonds studied, the molecule splits at another bond first at 4 and falls apart with no barrier once it's put there at 3. The lowest start with no barrier lies about 1.4 eV over the free gas, in r²SCAN+rVV10."}, "the barrier at the bond with the lowest top": {"note": "Of the 7 bonds studied, the molecule splits at another bond first at 4 and falls apart with no barrier once it's put there at 3."}, "the lowest energy of reaction": {"r²SCAN+rVV10": 0.15, "r²SCAN": 0.48, "rev-vdW-DF2": 0.46, "PBE0-D3(BJ)": 0.1}, "a typical top over the free gas": {"note": "Of the 3 typical bonds studied, the molecule splits at another bond first at 2 and falls apart with no barrier once it's put there at 1."}, "a typical barrier": {"note": "Of the 3 typical bonds studied, the molecule splits at another bond first at 2 and falls apart with no barrier once it's put there at 1."}, "a typical energy of reaction": {"r²SCAN": 1.46, "rev-vdW-DF2": 1.3, "PBE0-D3(BJ)": 1.02, "note": "It's over 3 bonds. The potential found a path of this reaction's own at only 7 of 24 random bonds."}}, "methods_agree_on": {"the sign of the lowest energy of reaction": true, "the sign of a typical energy of reaction": true, "the order of their energies of reaction": false}, "bonds": [{"cell": 1, "atoms_M_and_X": [90, 30], "chosen_for": "being typical", "outcome": "By DFT, the molecule splits at another bond first, so only these products are given, as DFT relaxed them from the potential's.", "over_the_free_gas_and_the_bare_film_eV": {"products": {"r²SCAN+rVV10": 2.24, "r²SCAN": 2.58, "rev-vdW-DF2": 2.37, "PBE0-D3(BJ)": 2.15}}, "r²SCAN+rVV10": {"zero-point_energies_to_add_eV": {"products": 0.17}, "bare_film": {"M's_neighbours_Å": "O 1.60, O 1.62, O 1.69, O 1.69", "X's_neighbours_Å": "Si 1.62, Mg 1.93, Mg 2.11", "angles_at_X_from_M_degrees": [97, 129], "distances_Å": {"M–X": 1.62}, "Bader_charges": {"M": 3.21, "X": -1.64}, "gap_at_Γ_eV": {"r²SCAN+rVV10": 4.46, "PBE0-D3(BJ)": 6.43}}, "products": {"distances_Å": {"M–X": 2.75, "M–Y": 2.48, "Y–H": 2.12, "X–H": 0.98}, "Bader_charges": {"M": 3.18, "X": -1.44, "Y": -0.8, "H": 0.6}, "Y's_neighbours_Å": "Mg 2.40, Si 2.48, Mg 2.63", "other_bonds_changed": {"made": {"Mg–O": 5, "Mg–Cl(Y)": 2, "Mg–O(X)": 1, "O–Si(M)": 1}, "parted": {"Mg–O": 3}}, "gap_at_Γ_eV": {"r²SCAN+rVV10": 4.51, "PBE0-D3(BJ)": 6.42}}, "atoms_about_M_in_the_products_Å": "Si(M) 0.00 0.00 0.00; O 0.53 1.46 -0.30; O 1.28 -1.14 0.08; O -0.32 -0.52 -1.61; O -1.65 -0.18 0.57; H(H) -0.46 -1.11 2.15; Cl(Y) 0.41 0.82 2.31; Si -0.52 0.84 -2.54; O(X) -0.45 -2.02 1.81; O -1.64 1.64 -1.70; Mg -2.18 -2.32 0.57; Mg 1.47 -2.37 1.81; Mg 2.79 0.54 2.42; O -2.32 1.14 2.85; O 2.12 -1.22 3.26; O -2.97 -2.32 2.37; Mg -1.27 -2.70 3.45; Mg 1.10 3.01 3.58; O -1.11 -4.63 1.39; O -0.11 -1.60 4.72; O -0.63 2.61 4.30; O -0.03 -4.26 3.74", "rates": {"25 °C": {"free_energy_of_reaction_eV": 2.87}, "400 °C": {"free_energy_of_reaction_eV": 3.48}, "900 °C": {"free_energy_of_reaction_eV": 4.28}}}}, {"cell": 2, "atoms_M_and_X": [91, 66], "chosen_for": "being typical", "outcome": "By DFT, the molecule splits at another bond first, so only these products are given, as DFT relaxed them from the potential's.", "over_the_free_gas_and_the_bare_film_eV": {"products": {"r²SCAN+rVV10": 0.33, "r²SCAN": 0.66, "rev-vdW-DF2": 0.44, "PBE0-D3(BJ)": 0.23}}, "r²SCAN+rVV10": {"zero-point_energies_to_add_eV": {"products": 0.15}, "film_relaxed_lower_by_eV": 0.09, "bare_film": {"M's_neighbours_Å": "O 1.60, O 1.62, O 1.64, O 1.65", "X's_neighbours_Å": "Si 1.60, Mg 1.90, Mg 2.05", "angles_at_X_from_M_degrees": [103, 137], "distances_Å": {"M–X": 1.6}, "Bader_charges": {"M": 3.22, "X": -1.62}, "gap_at_Γ_eV": {"r²SCAN+rVV10": 4.16, "PBE0-D3(BJ)": 6.1}}, "products": {"distances_Å": {"M–X": 4.44, "M–Y": 2.06, "Y–H": 6.0, "X–H": 0.97}, "Bader_charges": {"M": 3.16, "X": -1.45, "Y": -0.82, "H": 0.62}, "Y's_neighbours_Å": "Si 2.06, Mg 2.30", "other_bonds_changed": {"made": {"Mg–O": 1, "Mg–O(X)": 1, "Mg–Cl(Y)": 1}, "parted": {"Mg–O": 4, "Mg–O(X)": 1}}, "gap_at_Γ_eV": {"r²SCAN+rVV10": 4.54, "PBE0-D3(BJ)": 6.47}}, "atoms_about_M_in_the_products_Å": "Si(M) 0.00 0.00 0.00; O -1.20 -1.05 0.09; O 1.51 -0.48 0.28; O -0.22 0.87 -1.34; Cl(Y) -0.58 1.11 1.64; Si 0.30 0.36 -2.86; Mg -1.83 -1.51 -1.71; Mg 1.54 1.95 1.86; O 1.60 2.72 0.06; O 1.90 0.46 3.14; Mg 0.27 3.78 -0.84; Mg 2.55 2.05 -2.55; O -0.33 1.39 -3.92; O -3.18 1.93 2.01; O -1.35 3.88 1.53; O(X) 1.20 3.48 -2.48; O -0.48 0.21 4.46; H(H) 1.21 4.03 -3.28; O 3.36 2.30 -4.31; Si 2.62 2.95 -5.56; O 1.76 4.29 -5.14", "rates": {"25 °C": {"free_energy_of_reaction_eV": 0.93}, "400 °C": {"free_energy_of_reaction_eV": 1.52}, "900 °C": {"free_energy_of_reaction_eV": 2.27}}}}, {"cell": 2, "atoms_M_and_X": [92, 61], "chosen_for": "low products", "no_result": "r²SCAN+rVV10 gave no result here. The search hadn't ended after 240 DFT calculations."}, {"cell": 2, "atoms_M_and_X": [93, 83], "chosen_for": "being typical", "no_result": "r²SCAN+rVV10 gave no result here. The products fell back."}, {"cell": 2, "atoms_M_and_X": [107, 45], "chosen_for": "being typical", "outcome": "Once put beside the bond, the molecule falls apart with no barrier. It was let go from a structure that the potential had relaxed with the molecule held together, which is no minimum, and which r²SCAN+rVV10 at 400 eV puts about 2.6 eV over the free gas.", "over_the_free_gas_and_the_bare_film_eV": {"products": {"r²SCAN+rVV10": 0.82, "r²SCAN": 1.14, "rev-vdW-DF2": 1.08, "PBE0-D3(BJ)": 0.68}}, "r²SCAN+rVV10": {"zero-point_energies_to_add_eV": {"products": 0.16}, "bare_film": {"M's_neighbours_Å": "O 1.61, O 1.61, O 1.64, O 1.73", "X's_neighbours_Å": "Si 1.65, Si 1.73, Mg 2.21", "angles_at_X_from_M_degrees": [120, 132], "distances_Å": {"M–X": 1.73}, "Bader_charges": {"M": 3.22, "X": -1.65}, "gap_at_Γ_eV": {"r²SCAN+rVV10": 4.24, "PBE0-D3(BJ)": 6.18}}, "products": {"distances_Å": {"M–X": 3.14, "M–Y": 2.14, "Y–H": 1.93, "X–H": 0.97}, "Bader_charges": {"M": 3.15, "X": -1.52, "Y": -0.82, "H": 0.68}, "Y's_neighbours_Å": "Si 2.14, Mg 2.68, Mg 2.91, Mg 3.00", "other_bonds_changed": {"made": {"Mg–Cl(Y)": 1, "Mg–O": 1}, "parted": {"Mg–O": 1}}, "gap_at_Γ_eV": {"r²SCAN+rVV10": 4.3, "PBE0-D3(BJ)": 6.24}}, "atoms_about_M_in_the_products_Å": "Si(M) 0.00 0.00 0.00; O -1.04 -1.18 0.13; O 1.32 -0.33 -0.83; O 0.05 0.58 1.50; Cl(Y) -0.71 1.80 -0.92; Mg -0.51 -1.20 2.27; H(H) -0.92 0.74 -2.52; O 1.54 -1.93 1.46; Mg -0.77 2.42 1.68; O(X) -1.07 -0.12 -2.95; O -0.04 -2.54 -2.66; Mg 1.57 3.33 0.03; O -2.80 -2.08 -1.96; Si -2.52 -0.90 -2.97; O -0.07 4.10 0.73; O 0.61 1.97 -3.69; Mg -0.03 -1.17 -4.26; O -3.66 0.25 -2.84; O -1.77 3.06 -3.50; O -2.18 -1.53 -4.48; Si -0.65 2.54 -4.56; O -1.26 1.34 -5.52", "rates": {"25 °C": {"free_energy_of_reaction_eV": 1.42}, "400 °C": {"free_energy_of_reaction_eV": 2.02}, "900 °C": {"free_energy_of_reaction_eV": 2.79}}}}, {"cell": 2, "atoms_M_and_X": [110, 51], "chosen_for": "a low top", "outcome": "Once put beside the bond, the molecule falls apart with no barrier. It was let go from a structure that the potential had relaxed with the molecule held together, which is no minimum, and which r²SCAN+rVV10 at 400 eV puts about 1.7 eV over the free gas. The products' lowest form is 0.46 eV under the path's own end. M and X stay bonded in the products.", "over_the_free_gas_and_the_bare_film_eV": {"products": {"r²SCAN+rVV10": 0.29, "r²SCAN": 0.64, "rev-vdW-DF2": 0.47, "PBE0-D3(BJ)": 0.19}}, "r²SCAN+rVV10": {"zero-point_energies_to_add_eV": {"products": 0.18}, "bare_film": {"M's_neighbours_Å": "O 1.55, O 1.62, O 1.65, O 1.72", "X's_neighbours_Å": "Si 1.55, Mg 1.89", "angles_at_X_from_M_degrees": [151], "distances_Å": {"M–X": 1.55}, "Bader_charges": {"M": 3.22, "X": -1.61}, "gap_at_Γ_eV": {"r²SCAN+rVV10": 4.24, "PBE0-D3(BJ)": 6.18}}, "products": {"distances_Å": {"M–X": 1.68, "M–Y": 2.26, "Y–H": 3.57, "X–H": 0.98}, "Bader_charges": {"M": 3.21, "X": -1.49, "Y": -0.8, "H": 0.65}, "Y's_neighbours_Å": "Si 2.26, Mg 2.44", "other_bonds_changed": {"made": {"Mg–Cl(Y)": 1}}, "gap_at_Γ_eV": {"r²SCAN+rVV10": 4.17, "PBE0-D3(BJ)": 6.11}}, "atoms_about_M_in_the_products_Å": "Si(M) 0.00 0.00 0.00; O -1.37 -0.80 0.32; O -0.26 1.61 -0.26; O(X) 1.57 -0.57 0.20; O 0.13 -0.59 -1.68; H(H) 1.95 -0.91 -0.63; Cl(Y) 0.25 0.46 2.20; Si -0.46 -2.16 -1.88; Mg -2.75 -0.20 -1.07; Si 0.24 2.95 0.54; O 1.85 2.65 0.98; Mg 3.32 -0.52 1.12; O -0.28 3.39 2.01; O 3.94 1.17 0.16; O 3.88 -1.40 -0.71; O 2.85 -0.52 3.05; Mg -0.81 2.23 3.49; O 0.42 -1.19 4.43; O -1.84 0.50 4.23; Si 3.81 -2.94 -1.23; Si -0.47 0.01 5.07; O 0.38 1.39 4.97", "rates": {"25 °C": {"free_energy_of_reaction_eV": 0.92}, "400 °C": {"free_energy_of_reaction_eV": 1.54}, "900 °C": {"free_energy_of_reaction_eV": 2.34}}}}, {"cell": 3, "atoms_M_and_X": [100, 36], "chosen_for": "a low top", "outcome": "By DFT, the molecule splits at another bond first, so only these products are given, as DFT relaxed them from the potential's. M and X stay bonded in the products.", "over_the_free_gas_and_the_bare_film_eV": {"products": {"r²SCAN+rVV10": 1.12, "r²SCAN": 1.47, "rev-vdW-DF2": 1.22, "PBE0-D3(BJ)": 1.02}}, "r²SCAN+rVV10": {"zero-point_energies_to_add_eV": {"products": 0.18}, "bare_film": {"M's_neighbours_Å": "O 1.57, O 1.62, O 1.67, O 1.67", "X's_neighbours_Å": "Si 1.57, Mg 1.92", "angles_at_X_from_M_degrees": [117], "distances_Å": {"M–X": 1.57}, "Bader_charges": {"M": 3.21, "X": -1.59}, "gap_at_Γ_eV": {"r²SCAN+rVV10": 4.24, "PBE0-D3(BJ)": 6.2}}, "products": {"distances_Å": {"M–X": 1.72, "M–Y": 2.19, "Y–H": 2.35, "X–H": 0.98}, "Bader_charges": {"M": 3.2, "X": -1.49, "Y": -0.81, "H": 0.65}, "Y's_neighbours_Å": "Si 2.19, Mg 2.50", "other_bonds_changed": {"made": {"Mg–Cl(Y)": 1, "Mg–O": 2, "O–Si": 1}}, "gap_at_Γ_eV": {"r²SCAN+rVV10": 4.42, "PBE0-D3(BJ)": 6.34}}, "atoms_about_M_in_the_products_Å": "Si(M) 0.00 0.00 0.00; O 0.96 -0.06 -1.36; O 0.02 -1.18 1.20; O 0.99 1.02 0.94; O(X) -1.32 -0.80 -0.77; Cl(Y) -1.36 1.70 -0.26; H(H) -1.64 -0.26 -1.52; Mg 0.12 0.30 2.76; Mg 0.78 2.92 0.20; Si -0.67 -2.70 1.25; Mg -2.55 -2.22 -0.41; O -0.89 -3.37 -0.21; O -2.22 -2.25 1.61; O -2.24 0.03 -3.04; Si -1.44 1.33 -3.75; O -1.62 2.66 -2.88; O -2.43 -2.68 -2.39; O -2.99 2.92 1.41; O -0.65 4.29 0.91; Si -2.37 -1.52 -3.54", "rates": {"25 °C": {"free_energy_of_reaction_eV": 1.75}, "400 °C": {"free_energy_of_reaction_eV": 2.37}, "900 °C": {"free_energy_of_reaction_eV": 3.18}}}}, {"cell": 3, "atoms_M_and_X": [108, 32], "chosen_for": "low products", "outcome": "By the potential, the molecule splits at another bond first, so only these products are given, as DFT relaxed them from the potential's.", "over_the_free_gas_and_the_bare_film_eV": {"products": {"r²SCAN+rVV10": 0.15, "r²SCAN": 0.48, "rev-vdW-DF2": 0.46, "PBE0-D3(BJ)": 0.1}}, "r²SCAN+rVV10": {"zero-point_energies_to_add_eV": {"products": 0.17}, "bare_film": {"M's_neighbours_Å": "O 1.62, O 1.63, O 1.63, O 1.69", "X's_neighbours_Å": "Si 1.62, Mg 1.90, Mg 2.19", "angles_at_X_from_M_degrees": [93, 145], "distances_Å": {"M–X": 1.62}, "Bader_charges": {"M": 3.22, "X": -1.63}, "gap_at_Γ_eV": {"r²SCAN+rVV10": 4.24, "PBE0-D3(BJ)": 6.2}}, "products": {"distances_Å": {"M–X": 3.12, "M–Y": 2.07, "Y–H": 3.19, "X–H": 0.97}, "Bader_charges": {"M": 3.17, "X": -1.47, "Y": -0.79, "H": 0.64}, "Y's_neighbours_Å": "Si 2.07, Mg 2.42", "other_bonds_changed": {"made": {"Mg–O": 2, "Mg–Cl(Y)": 1, "Mg–O(X)": 1}, "parted": {"Mg–O": 2}}, "gap_at_Γ_eV": {"r²SCAN+rVV10": 4.46, "PBE0-D3(BJ)": 6.41}}, "rates": {"25 °C": {"free_energy_of_reaction_eV": 0.78}, "400 °C": {"free_energy_of_reaction_eV": 1.39}, "900 °C": {"free_energy_of_reaction_eV": 2.18}}}}, {"cell": 3, "atoms_M_and_X": [108, 66], "chosen_for": "a low top", "outcome": "Once put beside the bond, the molecule falls apart with no barrier. It was let go from a structure that the potential had relaxed with the molecule held together, which is no minimum, and which r²SCAN+rVV10 at 400 eV puts about 1.4 eV over the free gas. M and X stay bonded in the products.", "over_the_free_gas_and_the_bare_film_eV": {"products": {"r²SCAN+rVV10": 0.23, "r²SCAN": 0.56, "rev-vdW-DF2": 0.51, "PBE0-D3(BJ)": 0.12}}, "r²SCAN+rVV10": {"zero-point_energies_to_add_eV": {"products": 0.16}, "bare_film": {"M's_neighbours_Å": "O 1.62, O 1.63, O 1.63, O 1.69", "X's_neighbours_Å": "Si 1.63, Mg 2.04, Mg 2.14", "angles_at_X_from_M_degrees": [113, 127], "distances_Å": {"M–X": 1.63}, "Bader_charges": {"M": 3.22, "X": -1.63}, "gap_at_Γ_eV": {"r²SCAN+rVV10": 4.24, "PBE0-D3(BJ)": 6.2}}, "products": {"distances_Å": {"M–X": 1.74, "M–Y": 2.66, "Y–H": 2.31, "X–H": 0.98}, "Bader_charges": {"M": 3.21, "X": -1.51, "Y": -0.81, "H": 0.66}, "Y's_neighbours_Å": "Mg 2.44, Mg 2.74", "other_bonds_changed": {"made": {"Mg–Cl(Y)": 2}, "parted": {"Mg–O(X)": 1}}, "gap_at_Γ_eV": {"r²SCAN+rVV10": 4.36, "PBE0-D3(BJ)": 6.27}}, "atoms_about_M_in_the_products_Å": "Si(M) 0.00 0.00 0.00; O -1.20 -0.03 -1.07; O 1.34 -0.81 -0.41; O -0.39 -0.96 1.31; O(X) 0.09 1.49 0.88; H(H) 0.79 2.07 0.51; Cl(Y) 1.14 1.66 -1.73; Mg 1.38 -1.94 1.26; Mg 2.51 -0.35 -1.92; O -2.69 1.77 -0.11; O -0.90 0.51 3.45; Mg -0.48 2.23 2.79; Mg -1.54 3.34 -0.78; O -1.22 2.82 -2.62; O 2.84 1.97 2.35; O 3.30 2.88 -0.86; O 1.57 4.21 0.80; O 0.32 1.80 -4.55; Si -0.21 3.20 -3.82; Mg 2.73 3.59 -2.84", "rates": {"25 °C": {"free_energy_of_reaction_eV": 0.84}, "400 °C": {"free_energy_of_reaction_eV": 1.43}, "900 °C": {"free_energy_of_reaction_eV": 2.2}}}}], "run_times": ["r²SCAN+rVV10 relaxation of the film alone, in VASP, 3 runs (110 atoms): 172 to 231 s each on 16 vCPUs (AMD EPYC).", "a search for the reaction's paths with the learned potential PET-MAD and D3(BJ), 3 runs (112 atoms): 9,721 to 10,128 s each on 8 vCPUs (Intel Xeon).", "r²SCAN+rVV10 search for the saddle and its two sides, in VASP, with the learned potential PET-MAD choosing the steps, 8 runs (112 atoms): 515 to 14,621 s each on 16 vCPUs (AMD EPYC, Intel Xeon).", "r²SCAN+rVV10 relaxation of the products, in VASP, with the learned potential PET-MAD choosing the steps, 9 runs (112 atoms): 152 to 287 s each on 16 vCPUs (AMD EPYC, Intel Xeon).", "single points in r²SCAN+rVV10, then rev-vdW-DF2, then r²SCAN, then PBE0-D3(BJ), in VASP, 12 runs (2 to 112 atoms): 176 to 1,615 s each on 16 vCPUs (AMD EPYC, Intel Xeon).", "r²SCAN+rVV10 vibrations of the reacting atoms, by finite differences, in VASP, 14 runs (110 to 112 atoms): 445 to 1,752 s each on 16 vCPUs (AMD EPYC, Intel Xeon).", "r²SCAN+rVV10 single points with no spin, opposed spins and as a triplet, in VASP, 7 runs (112 atoms): 404 to 1,459 s each on 16 vCPUs (AMD EPYC, Intel Xeon).", "r²SCAN+rVV10 relaxation of the film once the gas is taken out, in VASP, with the learned potential PET-MAD choosing the steps, 7 runs (110 atoms): 249 to 775 s each on 16 vCPUs (AMD EPYC, Intel Xeon).", "r²SCAN+rVV10 relaxation and vibrations of the free gas, in VASP (2 atoms): 303 s on 16 vCPUs (Intel Xeon)."]}